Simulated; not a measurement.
{"formula": "Tl2O", "space_group": "R-3m", "property": "relaxed structure and ground state", "method": {"name": "PBE", "program": "VASP 6.6.1", "in_general": "The crystal is relaxed with density functional theory in VASP, a plane-wave PAW code, using PBE, a GGA functional, with spin. DFT starts from a learned potential's guess (PET-MAD or PET-OMat) where that lies near the starting structure, and from the starting structure too where the guess goes far. A few collinear magnetic orders are tried wherever a moment survives, and the relaxation keeps the starting symmetry unless such an order lowers it. All this is at 0 K, for perfectly ordered crystals, without zero-point energy, spin–orbit coupling, a Hubbard U or long-range dispersion forces. VASP gives the energies, forces and stresses, and our own optimiser moves the atoms and the cell, with the stress corrected for the finite cutoff.", "caveats": ["Spin–orbit coupling, which is left out, may narrow or close this gap. In our tests on 202 insulators with thallium, pooled over methods from PBE and r²SCAN to hybrids and G₀W₀, it took 0.15 eV off the gap in the median, and up to 1.0."]}, "values": {"volume_Å3_per_atom": 25.28, "density_g_per_cm3": 9.3, "formation_energy_eV_per_atom": -0.564, "band_gap_eV": 0.63, "least_direct_gap_eV": 0.63, "magnetic_order": "none"}, "structure": {"cell": {"a": 3.624, "c": 40.011}, "sites": [["Tl", "6c", 0, 0, 0.1209], ["Tl", "6c", 0, 0, 0.2879], ["O", "6c", 0, 0, 0.4166]], "relaxed_in": "PBE", "starting_structure": "a measured one from the Crystallography Open Database", "before_relaxation": {"space_group": "R-3m", "cell": {"a": 3.516, "c": 37.84}, "sites": [["Tl", "6c", 0, 0, 0.123], ["Tl", "6c", 0, 0, 0.29], ["O", "6c", 0, 0, 0.417]]}}, "measured": ["Measured at an unlisted temperature: a = 3.516 Å and c = 37.840 Å (Sabrowsky, Zeitschrift für anorganische und allgemeine Chemie 381, 266, 1971; COD 1528007). The relaxed volume is 12.3% larger. In the measured cell, the relaxed fractional coordinates put every atom within 0.08 Å of its measured place."], "notes_on_the_results": {"notes": ["Relaxed Tl₂O: space group R-3m, 6 atoms in the primitive cell, 25.28 Å³ per atom, 9.30 g/cm³", "Neighbours: Tl1 has 3 O at 2.58 Å [TlO₃ trigonal pyramid]. Tl2 has 3 O at 2.58 Å [TlO₃ trigonal pyramid]. O has 6 Tl at 2.58 Å [OTl₆ octahedron]. The shortest Tl–Tl distance is 3.62 Å.", "The strongest bonds, judged by their lengths, form layers, and the shortest contact between those is Tl–Tl at 4.20 Å.", "Formation energy: −0.564 eV per atom, from hcp Tl (space group P6_3/mmc) and O₂ molecules.", "Magnetism: no moments survive from a start with parallel spins.", "Band gap (PBE): 0.63 eV, direct, at Γ. Spin–orbit coupling, which is left out, may narrow or close this gap. In our tests on 202 insulators with thallium, pooled over methods from PBE and r²SCAN to hybrids and G₀W₀, it took 0.15 eV off the gap in the median, and up to 1.0."]}, "run_times": {"this_calculation": ["VASP, PBE single point (6 atoms, 49 k-points, spin-polarised, light settings): 20 s on 16 vCPUs (AMD EPYC).", "The learned potential PET-OMat, finite-difference Hessian to precondition DFT's relaxation, 2 runs (6 atoms): 10 to 12 s each on 4 vCPUs (AMD EPYC).", "VASP, PBE relaxation, 2 runs (6 atoms): 61 s (128 k-points, 3 steps) and 85 s (100 k-points, 4 steps) on 16 vCPUs (AMD EPYC).", "VASP, PBE single point with band energies (6 atoms, 128 k-points, bands at 139 k-points): 59 s on 16 vCPUs (AMD EPYC).", "Together these used 61 vCPU-minutes."]}}